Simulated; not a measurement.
{"formula": "GdCuO2", "space_group": "R-3m", "property": "band gap", "method": {"name": "HSE06, without phonons or spin–orbit coupling", "program": "dft", "known_error": "In our tests on 80 compounds of Cu or Ag, HSE06 missed the measured gap by 0.35 eV on average, and was usually too narrow."}, "notes": ["Whether the gap is direct is judged in the zone of the magnetic cell, which is twice as large as the crystal's primitive cell and folds its bands.", "HSE06 with spin–orbit coupling isn't set up here for magnets.", "The remaining notes are on the crystal's structure and ground state.", "r²SCAN binds monovalent Cu in oxides too weakly against divalent Cu and the metal, by about 0.1 eV for each Cu atom in our test against measurement. So it makes Cu₂O unstable against CuO and Cu, though the real one is stable.", "r²SCAN can choose the wrong magnetic order, or give one to a crystal that really has none."], "structure": {"cell": {"a": 3.612, "c": 16.998}, "sites": [["Gd", "3a", 0, 0, 0], ["Cu", "3b", 0, 0, 0.5], ["O", "6c", 0, 0, 0.3939]], "relaxed_in": "r²SCAN", "starting_structure": "a calculated one, made by putting other elements into a structure from the Materials Project or the Crystallography Open Database and relaxing it with the learned potential PET-OMat"}, "values": {"band_gap_eV": 3.89, "gap_type": "indirect", "least_direct_gap_eV": 3.99, "band_gap_with_spin_orbit_eV": null}, "ground_state": {"method": "r²SCAN", "program": "dft", "energy_above_hull_meV_per_atom": 22, "band_gap_eV": 2.92, "magnetic_order": "antiferromagnetic"}, "run_times": {"this_property": ["HSE06 single point with band energies (8 atoms, 64 k-points, bands at 2 k-points, spin-polarised): 29 s on 16 vCPUs (AMD EPYC)."]}}